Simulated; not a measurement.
{"title": "Cd dissolved in hexagonal NbN", "series": ["Cd in conducting nitrides, between the sites", "Cd in conducting nitrides, on a metal's site", "Cd in conducting nitrides, on a non-metal's site", "Guests in hexagonal NbN, between the sites", "Guests in hexagonal NbN, on the N site", "Guests in hexagonal NbN, on the Nb site"], "method": "Plane-wave PAW DFT in our DFT code, in a neutral periodic cell of the ideal crystal, of fixed size, at 0 K, with no zero-point energy or spin–orbit coupling. The learned potential PET-OMat-S 1.0 proposed starting structures, and gives none of the values. r²SCAN relaxed them with quicker settings: a 2×2×2 k-mesh, a smearing of 0.2 eV, coarser grids, larger cores for a host's late metals, and plane waves that fade out around 390 eV. r²SCAN's energies are single points at those structures, on a 6×6×6 mesh (interpolated from a coarser one) with that cutoff at 510 eV and a search for lower electronic and magnetic states, and are extrapolated from a smearing of 0.1 eV to none. PBEsol, RPBE and optB86b-vdW gave single points on the coarse mesh, with spin only where r²SCAN has moments and with those structures stretched to each one's own lattice, and take r²SCAN's correction for the mesh.", "definitions": "A solution energy is that of putting one guest atom in the crystal, and is positive where that costs energy. The guest comes from hexagonal close-packed Cd. A removed host atom goes to a reservoir at either of two limits. Each is where the host meets that pure element (body-centred cubic Nb; N₂ gas) or, if that comes first, where the other element's vacancies cost nothing. Each method has its own limits, which are named as in r²SCAN. These are outer bounds, which ignore antisites, the host's other compounds and any that the guest would form. A relaxation volume is by how much the defect would swell the crystal at a fixed shape (which the bulk modulus also assumes), from the cell's pressure. The strain energy is roughly what that swelling would take off the solution energy, and hasn't been taken off. A route's highest saddle includes the making of any vacancy, and so is its activation energy in equilibrium, along its easiest direction. Routes and sites that aren't listed aren't compared, and may be lower.", "known_errors": "These solution energies haven't been checked against measurements. Interstitials' barriers in compounds haven't been checked against measurements. In compounds, activation energies were on average 51% off the measured ones, and 9 of 10 were too high. That misses our mark for the values. In tests, a final mesh 1.6 times as dense moved 9 solution energies by 0.03 eV on average (0.9% of their size, and 0.06 eV at most). Cells of twice the size moved 15 solution energies by 0.05 eV on average (1.4% of their size, and 0.19 eV at most). VASP in our DFT code's place moved 9 solution energies by 0.01 eV on average (0.3% of their size, and 0.03 eV at most).", "doubts": ["Some of these results are doubtful; see the notes after them."], "host": {"name": "hexagonal NbN", "structure": "WC type", "space_group": "P-6m2 (187)", "r²SCAN lattice constants, Å": [2.953, 2.953, 2.876], "r²SCAN bulk modulus, GPa": 332, "supercell": "128 sites, at least 11.5 Å from their images", "formation energy, eV per atom": {"r²SCAN": -1.33, "PBEsol": -1.33, "RPBE": -0.95, "optB86b-vdW": -1.34}, "r²SCAN mean Bader charges, e": {"Nb": 1.59, "N": -1.59}, "r²SCAN chemical potentials, in eV from the pure elements'": {"Nb-rich": {"Nb": 0.0, "N": -2.66}, "N-rich": {"Nb": -2.66, "N": 0.0}}}, "sites": {"on the Nb site": {"solution energy, eV": {"against pure Nb": {"r²SCAN": 5.28, "PBEsol": 5.17, "RPBE": 5.07, "optB86b-vdW": 5.17}, "Nb-rich": {"r²SCAN": 5.28, "PBEsol": 5.17, "RPBE": 5.07, "optB86b-vdW": 5.17}, "N-rich": {"r²SCAN": 2.63, "PBEsol": 2.51, "RPBE": 3.16, "optB86b-vdW": 2.5}}, "agreement": "r²SCAN, PBEsol, RPBE and optB86b-vdW put its value against pure Nb from 5.07 to 5.28 eV, a spread of 4% of r²SCAN's value.", "in r²SCAN": {"guest's nearest atoms' distances, Å": {"N": [2.37, 2.37, 2.37, 2.37, 2.38, 2.38], "Nb": [2.85, 2.85, 2.96, 2.96, 2.96, 2.96, 2.96, 2.96]}, "guest's Bader charge, e": 0.79, "guest's Bader volume, Å³": 12.9, "guest's moment, μB": 0.04, "relaxation volume, Å³": 3.5, "those distances in the perfect crystal, Å": {"N": [2.23, 2.23, 2.23, 2.23, 2.23, 2.23], "Nb": [2.88, 2.88]}, "guest's distance from the site, Å": 0.0, "largest move of a host atom, Å": 0.14, "strain energy of the fixed cell, eV": 0.01, "atoms around the guest (x y z from it, Å)": "N 1.57 -0.91 1.52; N 1.57 -0.91 -1.52; N 0.00 1.82 -1.52; N 0.00 1.82 1.52; N -1.58 -0.91 -1.52; N -1.58 -0.91 1.52; Nb 0.00 0.00 -2.85; Nb 0.00 0.00 2.85; Nb 2.96 -0.01 0.00; Nb 1.49 -2.56 0.00; Nb 1.47 2.57 0.00; Nb -1.49 -2.56 0.00; Nb -1.47 2.57 0.00; Nb -2.96 -0.01 0.00"}}, "on the N site": {"solution energy, eV": {"against pure N": {"r²SCAN": 12.9, "PBEsol": 12.49, "RPBE": 11.77, "optB86b-vdW": 12.43}, "Nb-rich": {"r²SCAN": 10.24, "PBEsol": 9.82, "RPBE": 9.86, "optB86b-vdW": 9.76}, "N-rich": {"r²SCAN": 12.9, "PBEsol": 12.49, "RPBE": 11.77, "optB86b-vdW": 12.43}}, "agreement": "r²SCAN, PBEsol, RPBE and optB86b-vdW put its value against pure N from 11.77 to 12.90 eV, a spread of 9% of r²SCAN's value.", "in r²SCAN": {"guest's nearest atoms' distances, Å": {"Nb": [2.43, 2.43, 2.43, 2.43, 2.44, 2.44], "N": [2.93, 2.93, 3.0, 3.0, 3.0, 3.0, 3.01, 3.01]}, "guest's Bader charge, e": -0.55, "guest's Bader volume, Å³": 15.0, "guest's moment, μB": 0.26, "relaxation volume, Å³": 18.6, "those distances in the perfect crystal, Å": {"Nb": [2.23, 2.23, 2.23, 2.23, 2.23, 2.23], "N": [2.88, 2.88]}, "guest's distance from the site, Å": 0.01, "largest move of a host atom, Å": 0.21, "strain energy of the fixed cell, eV": 0.26, "atoms around the guest (x y z from it, Å)": "Nb 1.63 0.95 -1.54; Nb -0.01 -1.88 1.54; Nb 1.63 0.95 1.54; Nb -0.01 -1.88 -1.54; Nb -1.64 0.94 1.54; Nb -1.64 0.94 -1.54; N -0.01 0.00 2.93; N -0.01 0.00 -2.93; N 1.47 -2.61 0.00; N 3.00 0.03 0.00; N -1.49 -2.61 0.00; N 1.52 2.59 0.00; N -3.01 0.03 0.00; N -1.53 2.59 0.00"}}, "added, as an interstitial": {"solution energy, eV": {"r²SCAN": 13.96, "PBEsol": 13.83, "RPBE": 13.32, "optB86b-vdW": 13.74}, "agreement": "r²SCAN, PBEsol, RPBE and optB86b-vdW put it from 13.32 to 13.96 eV, a spread of 5% of r²SCAN's value.", "in r²SCAN": {"form": "The guest is on a site of Nb, 0.59 Å from its centre. Empty or shared site: Nb (3.5 Å from the guest). An atom of Nb (2.3 Å from the guest) lies off the sites, 2.02 Å from an atom of N. An atom of Nb (4.6 Å from the guest) lies off the sites, 1.93 Å from an atom of N.", "guest's nearest atoms' distances, Å": {"N": [2.15, 2.15, 2.17], "Nb": [2.29, 2.39]}, "guest's Bader charge, e": 0.34, "guest's Bader volume, Å³": 13.4, "guest's moment, μB": 0.0, "relaxation volume, Å³": 29.8, "atoms around the guest (x y z from it, Å)": "N 1.66 -0.93 -0.99; N -1.66 -0.93 -0.99; N 0.00 1.92 -1.00; Nb 0.00 0.06 2.29; Nb 0.00 0.04 -2.39; N 1.72 -0.97 2.07; N -1.72 -0.97 2.07; N 0.00 2.07 2.03; Nb 1.49 -2.53 0.60; Nb -1.49 -2.53 0.60; Nb -2.96 0.01 0.60; Nb 2.96 0.01 0.60; Nb -1.47 2.61 0.58; Nb 1.47 2.61 0.58; N 0.00 -3.38 -0.84", "strain energy of the fixed cell, eV": 0.66}}}, "compared": {"Nb-rich": {"lowest of these sites": {"r²SCAN": "Nb site", "PBEsol": "Nb site", "RPBE": "Nb site", "optB86b-vdW": "Nb site"}, "each route's highest saddle over the guest on its lowest site, eV": {"as an interstitial": {"r²SCAN": 10.77, "PBEsol": 10.63, "RPBE": 10.36, "optB86b-vdW": 10.5}, "by Nb vacancies": {"r²SCAN": 6.18, "PBEsol": 6.19, "RPBE": 5.45, "optB86b-vdW": 6.18}, "by N vacancies": {"r²SCAN": 9.25, "PBEsol": 8.64, "RPBE": 8.59, "optB86b-vdW": 8.61}}, "lowest of these routes": {"r²SCAN": "by Nb vacancies", "PBEsol": "by Nb vacancies", "RPBE": "by Nb vacancies", "optB86b-vdW": "by Nb vacancies"}}, "N-rich": {"lowest of these sites": {"r²SCAN": "Nb site", "PBEsol": "Nb site", "RPBE": "Nb site", "optB86b-vdW": "Nb site"}, "each route's highest saddle over the guest on its lowest site, eV": {"as an interstitial": {"r²SCAN": 13.42, "PBEsol": 13.29, "RPBE": 12.27, "optB86b-vdW": 13.17}, "by Nb vacancies": {"r²SCAN": 3.52, "PBEsol": 3.53, "RPBE": 3.54, "optB86b-vdW": 3.51}, "by N vacancies": {"r²SCAN": 17.22, "PBEsol": 16.63, "RPBE": 14.32, "optB86b-vdW": 16.63}}, "lowest of these routes": {"r²SCAN": "by Nb vacancies", "PBEsol": "by Nb vacancies", "RPBE": "by Nb vacancies", "optB86b-vdW": "by Nb vacancies"}}}, "notes_on_the_results": {"doubts": ["The final run for the guest on the N site fell 0.03 eV into another electronic or magnetic state, and the atoms weren't relaxed again.", "With the quicker settings r²SCAN also found a structure 0.36 eV under the lowest interstitial, in which the defect has come apart or disordered the host. It isn't counted.", "The route as an interstitial has doubts, which its own record lists.", "The route by N vacancies has doubts, which its own record lists."]}, "run_times": ["r²SCAN relaxation of the perfect supercell, in our DFT code (128 atoms): 78 s on 16 vCPUs (AMD EPYC).", "r²SCAN single points at the full cutoff, on the fine mesh with a search for lower electronic states, and on the coarse mesh, in our DFT code (128 atoms): 542 s on 16 vCPUs (AMD EPYC).", "single points in PBEsol, RPBE, optB86b-vdW, in our DFT code (128 atoms): 111 s on 8 vCPUs (AMD EPYC).", "relaxations of a reference crystal or molecule in each functional, in our DFT code, 8 runs (1 to 2 atoms): 7 to 19 s each on 8 vCPUs (AMD EPYC).", "a search for single sites' forms with the learned potential PET-OMat-S 1.0, which only proposes structures, 2 runs (128 atoms): 45 to 73 s each on 4 vCPUs (Intel Xeon).", "r²SCAN relaxations of one site, in our DFT code, 2 runs (128 atoms): 108 to 142 s each on 8 vCPUs (AMD EPYC 9755).", "r²SCAN single points at the full cutoff, on the fine mesh with a search for lower electronic states, and on the coarse mesh, in our DFT code, 6 runs (128 to 129 atoms): 32 to 77 s each on one H100.", "single points in PBEsol, RPBE, optB86b-vdW, in our DFT code, 3 runs (128 to 129 atoms): 26 to 39 s each on one H100.", "a search for forms and paths with the learned potential PET-OMat-S 1.0, which only proposes structures, 2 runs (129 atoms): 2,808 to 3,110 s each on 8 vCPUs (AMD EPYC, Intel Xeon).", "a stretch of the search for the lowest path, which is many r²SCAN relaxations and elastic bands, in our DFT code (129 atoms): 533 s on one H100."]}